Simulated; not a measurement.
{"formula": "NdBO3", "space_group": "P-1", "property": "elastic stiffness", "method": {"name": "r²SCAN, from the stresses under strains of about 1% with the atoms relaxed, at 0 K", "program": "our DFT code", "known_error": "In our tests of r²SCAN on semiconductors and insulators without moments, the bulk modulus was typically 6% from the measured one (167 crystals), and the shear modulus 4%, mostly too high (57)."}, "notes": ["The constants are the independent ones, in Voigt's notation, with x along a and y in the plane of a and b.", "With 4f held in the core, any softening from those electrons' order or their response to a strain is left out. In our tests on 19 such crystals of trivalent lanthanides, eight of them elements, the bulk modulus was typically 4% from the measured one.", "The remaining notes are on the crystal's structure and ground state.", "A real form can lie above another if it is made at high pressure or temperature. DFT can also misrank two forms, as r²SCAN puts rutile above anatase, and hcp Co above bcc.", "Nd is calculated as trivalent, with its 4f electrons held in the core, so their moment and levels are left out. Its PAW file is pslibrary's, regenerated with an added f projector that was set by agreement with VASP.", "The gap in r²SCAN is usually too narrow, but the 4f levels that are left out, above all Pr's and Tb's, can really lie inside a wide gap, and make the real one narrower still."], "values": {"bulk_modulus_GPa": null, "shear_modulus_GPa": null, "young_modulus_GPa": null, "poisson_ratio": null, "elastically_stable": null, "elastic_constants_GPa": {"C11": 242, "C12": 88.1, "C13": 67.1, "C22": 238, "C23": 48.3, "C33": 218, "C44": 34.8, "C55": 57.9, "C66": 36.2, "C14": -2.6, "C15": -43.0, "C16": -46.2, "C24": -10.3, "C25": -17.1, "C26": -52.5, "C34": -40.7, "C35": -50.8, "C36": -8.5, "C45": -1.8, "C46": -8.0, "C56": -16.6}, "density_g_per_cm3": 5.52}, "structure": {"cell": {"a": 6.313, "b": 6.576, "c": 6.576, "alpha": 93.77, "beta": 107.98, "gamma": 107.18}, "sites": [["Nd", "2i", 0.0627, 0.3475, 0.2711], ["Nd", "2i", 0.4365, 0.215, 0.8093], ["B", "2i", 0.0233, 0.7864, 0.2423], ["B", "2i", 0.4954, 0.2742, 0.2745], ["O", "2i", 0.0265, 0.0268, 0.767], ["O", "2i", 0.0877, 0.3601, 0.6469], ["O", "2i", 0.1481, 0.7171, 0.1301], ["O", "2i", 0.3753, 0.8308, 0.799], ["O", "2i", 0.3794, 0.3843, 0.1284], ["O", "2i", 0.4629, 0.2705, 0.4684]], "relaxed_in": "r²SCAN", "starting_structure": "a measured one from the Crystallography Open Database"}, "ground_state": {"method": "r²SCAN", "program": "our DFT code", "energy_above_hull_meV_per_atom": 6, "magnetic_order_without_4f_moments": "none"}, "notes_on_the_results": {"notes": ["No moduli are given, since a strain in the proportions ε₁ = ε₂ = ε₃ = 0.2, ε₄ = 0.6, ε₅ = 0.7, ε₆ = 1 costs too little to tell whether the crystal is mechanically stable.", "The remaining notes are on the crystal's structure and ground state.", "The crystal lies 6 meV per atom above another structure of this formula, a measured one (COD 7209470) in space group Pnma."]}, "run_times": {"this_property": ["Our DFT code, r²SCAN relaxation in a fixed cell for the elastic constants, 13 runs (20 atoms, 96 k-points): from 20 s to 46 s (both of those: 5 steps) on 16 vCPUs, summing to 6.6 min."]}}